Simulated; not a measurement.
{"formula": "AgPd2F11", "space_group": "Ibam", "property": "relaxed structure and formation energy", "method": {"name": "r²SCAN+rVV10", "program": "dft", "known_error": "On layered crystals in our tests, it missed measured formation enthalpies by 0.08 eV per atom and volumes by 1.9% on average; but in 131 F-rich crystals, r²SCAN+rVV10, mostly without a U, made every volume smaller than the measured one, by 6% on average. Its competing phases and elements may have used any of our builds. Put on one zero, their energies agreed within 0.13 meV per atom in nine of ten, but about one magnetic run in fifty ended in another state."}, "notes": ["A learned potential took the relaxation's first steps, and DFT finished it. No distortion of lower symmetry was looked for, except any that an order of spins or orbitals brings, so the crystal may be unstable against one.", "The hull is built from a list of measured and predicted phases of these elements, in the same method. Most of those were relaxed by a learned potential and then loosely by DFT, which in a few left the potential's cell as it was.", "In our tests the cohesive energies of 22 transition metals missed by 0.4 eV per atom on average, and a compound carries its elements' errors in proportion.", "A label such as F1 counts that element's sites, in the structure's order.", "The formation energy is relative to fcc Ag, fcc Pd (ferromagnetic in r²SCAN+rVV10, unlike the real metal; the moments lower that metal by about 10 meV per Pd atom) and F₂ molecules.", "Our list of phases has no other structure of this formula, so none was compared."], "caution": "Some of these results are doubtful; see the notes after them.", "values": {"formation_energy_eV_per_atom": -1.258, "energy_above_hull_meV_per_atom": 71, "cohesive_energy_eV_per_atom": 2.82, "band_gap_eV": 0.24, "gap_is_direct": false, "least_direct_gap_eV": 0.26, "density_g_per_cm3": 4.15, "volume_Å3_per_atom": 15.14, "magnetic_order": "none", "dimensions_of_bonding": 2, "is_polar": false, "nearest_neighbours_Å": {"Pd–F": 1.84, "Ag–F": 2.02}, "neighbours": {"Ag": "4 F at 2.02 Å [AgF₄, with angles of 81, 102 and 162°]", "Pd": "6 F at 1.84 to 1.99 Å [PdF₆ octahedron, angles 88 to 96°]", "F1": "2 Pd at 1.99 Å (180° apart)", "F2": "1 Pd at 1.84 Å", "F3": "1 Pd at 1.85 Å", "F4": "1 Pd at 1.95 Å and 1 Ag at 2.02 Å (Pd–F–Ag 126°)"}, "shortest_distances_of_other_pairs_Å": {"Ag–Pd": 3.54, "Pd–Pd": 3.97}, "lowest_mixture_of_other_formulas": [{"formula": "PdF4", "space_group": "I4_1md", "share_of_atoms": 0.714, "formation_energy_eV_per_atom": -1.389, "structure_is_from": "the Materials Project"}, {"formula": "AgF3", "space_group": "P6_122", "share_of_atoms": 0.286, "formation_energy_eV_per_atom": -1.177, "structure_is_from": "the Materials Project"}], "energy_above_that_mixture_meV_per_atom": 71}, "structure": {"cell": {"a": 7.914, "b": 10.209, "c": 10.497}, "sites": [["Ag", "4a", 0, 0, 0.25], ["Pd", "8j", 0.2226, 0.4102, 0], ["F", "4d", 0.5, 0, 0], ["F", "8j", 0.0683, 0.8312, 0], ["F", "16k", 0.1475, 0.3036, 0.131], ["F", "16k", 0.1943, 0.0316, 0.1289]], "relaxed_in": "r²SCAN+rVV10", "before_relaxation": {"source": "a calculated one from the Alexandria database", "space_group": "Ibam", "cell": {"a": 8.122, "b": 10.671, "c": 10.782}, "sites": [["Ag", "4a", 0, 0, 0.25], ["Pd", "8j", 0.2203, 0.4117, 0], ["F", "4d", 0.5, 0, 0], ["F", "8j", 0.0729, 0.8324, 0], ["F", "16k", 0.1417, 0.3074, 0.1288], ["F", "16k", 0.1966, 0.0295, 0.1272]]}}, "notes_on_the_results": {"notes": ["With a gap as narrow as this crystal's, r²SCAN+rVV10 can put the wrong valley lowest, as it does in Ge.", "In a separate calculation of its elastic constants at 0 K, a strain lowered the structure's energy, so it came out mechanically unstable. These values are for it undistorted.", "Through its 4 F, Ag shares corners with 4 Pd. Through its 6 F, Pd shares corners with 2 Ag and 1 Pd (Pd–F–Pd 180°).", "The strongest bonds, judged by their lengths, form layers, and the shortest contact between those is F–F at 2.59 Å.", "No lower state came from starting with parallel or opposed spins.", "The band gap is indirect, from the zone-boundary point k = (0, 0, 1) to Γ. The least direct gap lies at a point near k = (0, 0.09, 0). Here k is in the reciprocal axes of the conventional cell.", "In r²SCAN+rVV10, a gap as narrow as this crystal's is often half the real one, or less."]}, "run_times": {"relaxation_and_ground_state": ["The learned potential PET-MAD, first guess at the structure, which DFT may not use (28 atoms): 10 s on 4 vCPUs (AMD EPYC).", "r²SCAN+rVV10 single point, 8 runs: from 10 s (28 atoms, 32 k-points, spin-polarised, light settings) to 33 s (56 atoms, 16 k-points, spin-polarised, light settings) on 16 vCPUs (AMD EPYC), summing to 2.2 min.", "r²SCAN+rVV10 single point (28 atoms, 32 k-points, light settings): 15 s on 4 vCPUs (AMD EPYC).", "r²SCAN+rVV10 relaxation, 3 runs (28 atoms): from 9 s (45 k-points, 2 steps) to 24 s (45 k-points, 9 steps) on 16 vCPUs (AMD EPYC), summing to 48 s.", "r²SCAN+rVV10 single point with band energies, 3 runs (28 atoms, 72 k-points): from 11 s (bands at 8 k-points) to 18 s (bands at 75 k-points) on 16 vCPUs (AMD EPYC), summing to 40 s.", "Together these used 61 vCPU-minutes."]}}